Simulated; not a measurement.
{"formula": "BaIn2PaBr8", "space_group": "P2/m", "property": "effective masses", "method": {"name": "r²SCAN+rVV10 without spin–orbit coupling or phonons, as the bare bands' conductivity masses, averaged over each edge's carriers at 300 K", "program": "The DFT code and BoltzTraP2 26.3.1"}, "notes": ["A carrier's mass is the harmonic mean over directions.", "The distance to the next band is the least at one k-point, among the states within 0.1 eV of the edge.", "A density-of-states mass is that of one band with both spins which would hold as many carriers.", "The moments are held in their order, which a real crystal may have lost at 300 K. Another order, even of nearly the same energy, can halve or double a heavy mass.", "Values are capped at 50 mₑ. A heavier mass is only rough, and the interpolation's noise can make it far too light.", "In reality an actinide's 5f bands are much changed by spin–orbit coupling and by correlation, which are left out, so the figures for any edge that is made of them are only a rough guide.", "Coordinates of k are in the reciprocal axes of the conventional cell.", "The remaining notes are on the crystal's structure and ground state.", "Few compounds of Pa have been made, so a missing competing phase is likelier than usual.", "A partly filled 5f shell has several states in r²SCAN, and a calculation can end in one that is up to 0.1 eV per atom above the lowest, with another gap and another ranking of the magnetic orders.", "r²SCAN puts the filled 5f levels of protactinium too high and the empty ones too low, so the real gap may be much wider than r²SCAN's, as it was by 1.5 to 2 eV in our tests of three dioxides.", "With spin–orbit coupling a gap in r²SCAN+rVV10 is usually too narrow, so it needn't be nearer the real one than the gap without.", "r²SCAN+rVV10 can choose the wrong magnetic order, or give one to a crystal that really has none."], "caution": "Some of these results are doubtful; see the notes after them.", "values": {"electron_mass_mₑ": 16, "electron_masses_by_direction_mₑ": {"along b": 11, "at 13° from the normal to the bc plane": 17, "at 13° from c": 25}, "electron_density_of_states_mass_mₑ": 7.3, "effective_density_of_conduction_states_at_300_K_per_cm3": 4.9e+20, "conduction_bottom_at": "zone-boundary point k = (0, 0.5, 0.5)", "distance_to_the_next_conduction_band_of_its_spin_eV": 0.0, "distance_to_the_conduction_bottom_of_the_other_spin_eV": 0.49, "hole_mass_mₑ": "over 50", "hole_masses_by_direction_mₑ": {"along c": 46, "normal to the bc plane": "over 50", "along b": "over 50"}, "hole_density_of_states_mass_mₑ": 13, "effective_density_of_valence_states_at_300_K_per_cm3": 1.1e+21, "valence_top_at": "zone-boundary point k = (0.5, 0, 0)", "distance_to_the_next_valence_band_of_its_spin_eV": 0.78, "distance_to_the_valence_top_of_the_other_spin_eV": 0.76}, "structure": {"cell": {"a": 7.836, "b": 9.688, "c": 6.025, "beta": 105.68}, "sites": [["Ba", "1a", 0, 0, 0], ["In", "2l", 0.5, 0.2422, 0.5], ["Pa", "1b", 0, 0.5, 0], ["Br", "2m", 0.2451, 0, 0.5214], ["Br", "2n", 0.2123, 0.5, 0.4487], ["Br", "4o", 0.2309, 0.2809, 0.953]], "relaxed_in": "r²SCAN+rVV10", "starting_structure": "a calculated one from the Alexandria database"}, "ground_state": {"method": "r²SCAN+rVV10", "program": "dft", "energy_above_hull_meV_per_atom": 74, "magnetic_order": "ferromagnetic", "kind_of_order_is_decided_in_this_method": false}, "notes_on_the_results": {"notes": ["Holes, whose edge lies at the zone-boundary point k = (0.5, 0, 0): 45.9 mₑ along c, 2200 normal to the bc plane and 7600 along b, with a harmonic mean of 130. Their density-of-states mass, that of one band with both spins which would hold as many carriers as all their valleys do, is 12.7 mₑ. At the edge's own wavevector, the next band of its spin lies 0.95 eV lower. Among the states within 0.1 eV of the edge, that vertical distance falls to about 0.78 eV. The other spin's edge lies about 0.76 eV lower.", "HSE06 puts the valence top at zone-boundary point k = (0.5, 0.5, 0), so the holes' masses may differ from these.", "The gap of these bands, 1.12 eV, is well under HSE06's, 2.96, so their edges may be other states than the real ones, or have other shapes.", "The remaining notes are on the crystal's structure and ground state.", "The crystal's relaxation moved far from the starting structure.", "The ground state's moments on protactinium are the spins alone, without the orbital moments that spin–orbit coupling brings. The real moments on protactinium, and their order, may be quite different, or they may vanish.", "The magnetic order is undecided, since the lowest states are too close to rank with confidence."], "on_the_method": {"known_error": "We have no test on magnets or on bands as narrow as its electrons' and holes', whose masses depend strongly on the functional, and whose real carriers often hop as small polarons."}}, "run_times": {"this_property": ["r²SCAN+rVV10 single point with band energies, 4 runs (12 atoms, 96 k-points, spin-polarised): from 22 s (bands at 42 k-points) to 99 s (bands at 320 k-points) on 16 vCPUs (Intel Xeon), summing to 4.0 min.", "BoltzTraP2, band interpolation and Boltzmann transport (12 atoms, 6 bands, 215 irreducible k-points): 4 s on 4 vCPUs (AMD EPYC).", "Together these used 64 vCPU-minutes."]}}